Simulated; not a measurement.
{"formula": "HfO2", "space_group": "Pca2_1", "property": "point defect", "of": {"defect": "Fe on Hf's site"}, "method": {"name": "HSE06 supercell at one k-point, with the atoms relaxed from where r²SCAN left them after a search in PBEsol, and corrected for its size, with r²SCAN's changes of energy in a larger supercell of 192 atoms", "program": "VASP 6.6.1, with our DFT code for the band gap and the permittivities, and pydefect 0.10.1 for the correction", "known_error": "Twelve levels of V to Ni in five semiconductors, none an oxide or halide, lay 0.2 eV too near the valence band on average and up to 0.75; those tests had no larger supercell and no relaxation in the hybrid. This method failed a later check on 3d metals on a host atom's site, though it would have passed without the cases in Ge. It missed 10 of 29 measured levels, and we allowed at most a fifth. With each missed one put at a band edge, it was off by 22% of the gap on average, and a guess of mid-gap by 22%. That leaves out 16 more, which it hadn't settled or hadn't been run for. Of the 14 in hosts other than Ge it missed 1, and was off by 9%, against that guess's 22%."}, "notes": ["Charges from +4 to −4 were calculated, in a supercell of 96 atoms whose images lie 10.5 Å apart. There, at one mean-value k-point, away from Γ, VASP relaxed 114 defect structures with PBEsol, and then, with r²SCAN, the best at each charge that the defect held. A relaxation stops, often at its first step in the second functional, once it is predicted to gain under 4 meV more in the first or 8 meV in the second, and that gain is counted. One that runs out of steps may have up to 50 meV left. The size correction (after Kumagai and Oba) uses a static permittivity of 19 to 24 by axis.", "The remaining notes are on the crystal's structure and ground state.", "The gap in r²SCAN is typically 20 to 30% too narrow, by our tests."], "caution": "Some of these results are doubtful; see the notes after them.", "values": {"stable_charges": null, "transition_levels": null}, "structure": {"cell": {"a": 5.247, "b": 5.031, "c": 5.06}, "sites": [["Hf", "4a", 0.0325, 0.233, 0], ["O", "4a", 0.133, 0.43, 0.3602], ["O", "4a", 0.2321, 0.9611, 0.7499]], "relaxed_in": "r²SCAN", "starting_structure": "a calculated one from the Materials Project"}, "ground_state": {"method": "r²SCAN", "program": "our DFT code", "energy_above_hull_meV_per_atom": 20, "magnetic_order": "none"}, "notes_on_the_results": {"notes": ["VASP then relaxed the perfect cell and twelve of the defect's structures in HSE06, on the same lattice. The perfect cell's atoms moved by up to 0.01 Å, which gained 0.02 eV, and the defect's structures were given the same moves beforehand. The valence-band top is the perfect cell's highest level, moved by r²SCAN's step from its k-point to the true top, and the gap of 6.1 eV is HSE06's by our DFT code. These values leave out spin–orbit coupling, which narrows the ground state's gap by 0.05 eV.", "With r²SCAN, VASP also relaxed the states that are stable or nearly so in a larger supercell, of 192 atoms whose images lie 14.3 Å apart, and corrected them likewise. That changed their energies by +0.03 eV at +3, +0.06 eV at +2, +0.02 eV at +1, +0.01 eV at 0, 0.00 eV at −1, +0.05 eV at −2, +0.03 eV at −3 and +0.09 eV at −4. HSE06 wasn't run in that cell, and its energies at those charges are given the same changes.", "Its levels in HSE06 aren't settled, since not every run finished soundly.", "Counting from the valence-band top, the study from r²SCAN's energies, in the same gap, has (+3/+1) at 0.29 eV; (+1/0) at 1.12 eV; (0/−1) at 1.30 eV; (−1/−2) at 3.60 eV; (−2/−3) at 5.40 eV; (−3/−4) at 5.57 eV. Not all of that study's levels are settled.", "These further numbers aren't settled. By HSE06's own states, at +1, 0, −1, −2, −3 and −4, (+1/0) lies 0.48 eV above the valence-band top, (0/−1) lies 0.62 eV above the valence-band top, (−1/−2) lies 2.82 eV below the conduction-band bottom and (−2/−4) lies 0.17 eV below the conduction-band bottom.", "This defect has settled charges or levels only in r²SCAN, so no other functional confirms them.", "Across a series of dopants on Hf's site in this crystal, r²SCAN, HSE06 and DD-RSH-CAM mostly agree on the trend of the levels that all three give as values. Among 10 dopants, 29 pairs of those levels have the same charges and lie at least 5% of the gap apart in some functional, and all three put 26 of these pairs in the same order. That leaves out any level that one of them doesn't settle, on which they may agree less. On whether a dopant can turn positive, negative, both or neither anywhere in the gap, they agree for 10 of the 10 whose stable charges all three give.", "The remaining notes are on the crystal's structure and ground state.", "The crystal lies 20 meV per atom above another structure of this formula, a measured one (COD 1528988) in space group P2_1/c."]}, "run_times": {"this_property": ["Our DFT code, r²SCAN single point (12 atoms, 96 k-points): 13 s on 4 vCPUs (AMD EPYC).", "Our DFT code, HSE06 single point with band energies (12 atoms, 36 k-points, bands at 10 k-points): 60 s on 16 vCPUs (AMD EPYC).", "Our DFT code, r²SCAN single point with band energies (12 atoms, 128 k-points, bands at 4 k-points): 17 s on 4 vCPUs (AMD EPYC).", "Our DFT code, r²SCAN DFPT Γ-point phonons, permittivity and Born charges with their ground state (12 atoms, 96 k-points, further k-points of its own for the field's response): 32 s on 16 vCPUs (AMD EPYC).", "pydefect, finite-size charge corrections, 113 runs: 1 to 3 s each on 4 vCPUs, summing to 4.5 min.", "Its runs, timed or not, include those on the perfect crystal, and the semilocal search for the defect's structures."]}}